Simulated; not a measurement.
{"formula": "NbVCrRu", "space_group": "P4mm", "property": "orbital make-up of the electronic states", "method": {"name": "r²SCAN, with Löwdin's projections of the states", "program": "our DFT code", "known_error": "In our tests on 61 crystals, our DFT code and VASP agreed within 0.05 eV on a centre and 1 point on a share nine times in ten, but another choice of orbitals often changes a share by 10 to 60% of itself, and typically moves a centre by 0.1 eV, or by 0.3 for an early metal's d and 0.7 for a metal's p."}, "notes": ["Our DFT code projects the states on free atoms' orbitals, made orthogonal by Löwdin's method, and our own script averages over energy, so counts and shares are approximate.", "A shell's centre is the mean energy of the middle 80% of its filled states, over all its element's atoms, and its marks are the means around their 10% and 90% points. Its count includes its share of the bonds, so a formally empty shell has one too.", "Energies are from the Fermi level, and states are counted down to −12 eV, or −17 for Nb 4d, V 3d and Cr 3d. A shell may have gaps between its marks, so its centre is a mean and needn't be a level. Weight in a distant band can pull a mark far out, and the centre too.", "Densities of states are of both spins, and are converged to about 5%, except beside narrow peaks and in dips. Those at the Fermi level are averaged over about 0.1 eV, so beside a steep edge they take in its tail.", "The rest of the states lies in shells that aren't named, such as most elements' outer s, or in no orbital, as between the atoms. Most metals' empty p shells aren't projected on, so their neighbours' counts and shares take in part of that weight.", "The remaining notes are on the crystal's structure and ground state.", "r²SCAN puts the magnetic metals Cr, Fe and Co too low in energy beside many of their compounds, so one that has been made can seem unstable, most of all where that element is among its competing phases."], "caution": "The crystal's structure or ground state is in some doubt; see the notes after the results.", "structure": {"cell": {"a": 3.033, "c": 6.121}, "sites": [["Nb", "1a", 0, 0, 0], ["V", "1a", 0, 0, 0.4812], ["Cr", "1b", 0.5, 0.5, 0.2548], ["Ru", "1b", 0.5, 0.5, 0.7302]], "relaxed_in": "r²SCAN", "starting_structure": "a calculated one from the Alexandria database"}, "values": {"filled_shells": {"Nb 4d": {"electrons_per_atom": 4.2, "centre_eV": -2.91, "lower_mark_eV": -4.8, "upper_mark_eV": -1.0}, "V 3d": {"electrons_per_atom": 3.8, "centre_eV": -2.28, "lower_mark_eV": -4.2, "upper_mark_eV": -0.7}, "Cr 3d": {"electrons_per_atom": 5.2, "centre_eV": -1.9, "lower_mark_eV": -3.7, "upper_mark_eV": -0.7}, "Ru 4d": {"electrons_per_atom": 7.3, "centre_eV": -3.28, "lower_mark_eV": -4.8, "upper_mark_eV": -1.4}}, "states_at_the_fermi_level_per_eV_per_atom": 0.55, "mean_states_per_eV_per_atom_in_ranges_from_the_fermi_level": {"−1.5 to 0 eV": 0.85, "−0.3 to 0 eV": 0.46, "0 to 0.3 eV": 0.55, "0 to 1.5 eV": 1.29}, "shares_at_the_fermi_level_percent": {"V 3d": 30, "Cr 3d": 23, "Ru 4d": 18, "Nb 4d": 17, "the rest": 12}, "states_at_the_fermi_level_per_eV_per_atom_of_its_element": {"Nb 4d": 0.38, "V 3d": 0.66, "Cr 3d": 0.5, "Ru 4d": 0.39}}, "ground_state": {"method": "r²SCAN", "program": "our DFT code", "energy_above_hull_meV_per_atom": 78, "magnetic_order": "ferrimagnetic", "kind_of_order_is_decided_in_this_method": false}, "notes_on_the_results": {"notes": ["Within 1.5 eV of the Fermi level the density of states, per eV and atom and averaged over about 0.1 eV, is highest (2.31) at +1.25 eV. Within 1.5 eV of the Fermi level it is lowest (0.42) at −0.35 eV.", "The remaining notes are on the crystal's structure and ground state.", "DFT often gives a metal weak moments that the real one lacks, so this one's may not be real."]}, "run_times": {"this_property": ["Our DFT code, r²SCAN single point with density of states (4 atoms, 864 k-points, 5,324-point k-mesh for the density of states, spin-polarised): 3.0 min on 4 vCPUs (Intel Xeon)."]}}